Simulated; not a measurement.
{"subject": "Diffusion of one Ga adatom on monolayer WSe₂", "series": ["Adatoms on monolayer WSe₂, in which the adatom changes", "Ga adatoms on free-standing monolayers, in which the monolayer changes"], "substrate": "The cell has W₁₆Se₃₂ and one adatom, in 13.20 × 13.20 Å at 60°, and is 18.8 Å high. The sheet is free-standing, with no atom held, and its unstrained r²SCAN+rVV10 lattice constant is 3.299 Å. The clean slab was relaxed in each semilocal method, also from one random shake, which found nothing lower by over 0.02 eV.", "method": {"r²SCAN+rVV10": "Plane-wave PAW in our DFT code, with a cutoff of 450 eV (the middle of a smooth one), 2 × 2 k-points centred on Γ, Gaussian smearing of 0.01 eV extrapolated to zero, and a dipole correction. Spin is collinear, with a free moment. Each site and saddle is converged to 0.03 eV/Å on DFT's own forces, and each saddle's DFT curvature along its path is negative or nearly zero, unless a doubt says otherwise. Forces had an SCF tolerance of 1e-6 eV an atom, which is looser than the default. Each energy had the default, and the program's search for lower electronic states.", "rev-vdW-DF2": "Converged in the same way at its own lattice constant (+0.2%), with a cutoff of 420 eV. Its points began at r²SCAN+rVV10's, and it had no search of its own for other sites or paths.", "PBEsol": "Converged in the same way at its own lattice constant (-0.9%), with a cutoff of 420 eV. Its points began at r²SCAN+rVV10's, and it had no search of its own for other sites or paths.", "HSE06+D3(BJ)": "Single points on r²SCAN+rVV10's structures, at 420 eV, with the search for lower electronic states. D3 has its published weights, under which its coefficients can jump along a path, so the barriers are HSE06's without it. Only each route's highest saddle was repeated.", "search": "The learned potential PET-MAD-S v1.6.0, corrected to this case's 38 r²SCAN+rVV10 points, proposed the structures. From 6 unlike places it found 1 site and traced 2 paths between sites. Exchange with the surface's atoms isn't covered. Every energy here is DFT's, but which sites a saddle joins, and the stability of each point in other directions, rest on that corrected potential.", "left_out": "The energies have no zero-point or thermal part, and no spin–orbit coupling. The cell is neutral, and the surface has no defects but those named."}, "known_errors": ["Against 87 measured barriers on flat faces, mostly of metals, r²SCAN+rVV10's median error is 26% (0.08 eV), more often too high than too low, which misses our mark of 20%. Between cases that share an adatom or a substrate and differ by over 0.1 eV, it has the right order in 169 of 186 pairs, with a mean error of 47% of the mean difference. The measurements have errors too, and those of different laboratories sometimes differ severalfold. Only 9 of them aren't on metals (Ge(001), Si(001), TiO2(110), graphene), and there the median error is 31% (0.09 eV), or 26% in PBEsol.", "Against 26 measured adsorption energies of metal atoms, nearly all on metals, r²SCAN+rVV10's median error is 26% (0.53 eV; always guessing the measured median gives 15%), and it binds too strongly in 21. That misses our mark of 10%.", "A harder search from other starts, begun on another potential, was made for 10 random cases of this sort. It changed 1 of 8 barriers by over 0.03 eV (+0.03 eV), and 1 more had a value in only one of the searches. Rearranged structures are only met by chance, and it met one over 0.1 eV below the usual search's lowest in none of those cases. In one its lowest site was 0.4 eV (15%) higher.", "In 5 random cases on sheets, a wider cell changed barriers by a mean of 0.01 eV (2% of their mean size) and at most 0.02 eV, and adsorption energies by a mean of 0.03 eV (1% of their mean size) and at most 0.08 eV. In 1 case the larger cell gave no barrier."], "meanings": "An adsorption energy is from the clean slab and the free atom, and is negative where the atom binds. A barrier for hopping is the highest saddle on the lowest route that was found from the adatom's lowest site to a copy of it, less that site's energy. A structure counts as rearranged, and not as a site, if an atom of the slab has left its place, or if the adatom lies over 2 Å below where it would touch the slab from above (by covalent radii).", "doubts": ["Some of these results are doubtful; see the notes after them."], "energies_eV": {"barrier for hopping, in the easiest direction": {"r²SCAN+rVV10": 0.134, "rev-vdW-DF2": 0.129, "PBEsol": 0.176, "HSE06": 0.091}, "adsorption energy": {"r²SCAN+rVV10": -0.926, "rev-vdW-DF2": -0.977, "PBEsol": -1.103, "HSE06+D3(BJ)": -1.074}}, "agreement_between_methods": ["The barrier for hopping spans 0.085 eV among these 4 methods, or 64% of their mean size.", "The adsorption energy spans 0.177 eV among these 4 methods, or 17% of their mean size.", "They agree on the sign of each energy that more than one of them gives."], "second_code": "r²SCAN+rVV10 single points in VASP, on our DFT code's structures in that functional, at 600 eV and with its own PAW datasets, put the barrier for hopping in the easiest direction at 0.133 eV. That is -0.001 eV (-1%) from our DFT code's, and VASP's largest force on a free atom is 0.03 eV/Å.", "rates_per_second": {"about": "At 25, 100, 250 and 400 °C, for crossing one copy of that saddle from the site that its barrier counts from, by transition-state theory with no tunnelling or recrossing. Every method takes r²SCAN+rVV10's prefactors, which treat the adatom alone, on a held slab, as a quantum harmonic oscillator. The prefactors haven't been checked against measurements, and an error of 0.1 eV in a barrier changes a rate 49-fold at 25 °C and 5.6-fold at 400 °C.", "hopping, in the easiest direction": {"prefactor": "1.6e12, 1.6e12, 1.6e12, 1.6e12 (from vibrations of 0.9, 1.8 and 3.1 THz at the site, and 1.1 and 2.9 THz across the saddle)", "note": "The barrier is under 3 kT from 100 °C in HSE06, and from 250 °C in r²SCAN+rVV10 and rev-vdW-DF2. The motion is then no longer by separate hops, and the rate is only a scale.", "r²SCAN+rVV10": "8.7e9, 2.5e10, 8.2e10, 1.6e11", "rev-vdW-DF2": "1.1e10, 2.9e10, 9.1e10, 1.7e11", "PBEsol": "1.7e9, 6.7e9, 3.2e10, 7.7e10", "HSE06": "4.6e10, 9.5e10, 2.1e11, 3.3e11", "fastest_over_slowest": "27, 14, 6.6, 4.3"}}, "routes_in_r²SCAN+rVV10": {"barrier for hopping, in the easiest direction": "Routes of this height span the whole plane. On the corrected potential one of them has 2 moves, of 1.1 and 2.2 Å, and advances by (3.3, 0.0) Å."}, "sites_and_saddles_in_r²SCAN+rVV10": {"lowest site": {"place": "0.6 Å from the site above W", "nearest_neighbours_A": "2 Se at 2.74, 1 Se at 3.30, 1 Se at 3.83, 1 W at 3.85", "height_over_the_clean_slab's_outermost_atom_A": 2.15, "most_displaced_atom_of_the_slab": "W, by 0.05 Å", "adatom's_Bader_charge_e": 0.41, "adatom's_Hirshfeld_moment_muB": 0.3, "cell's_moment_muB": 1.0, "highest_filled_and_lowest_empty_level_at_the_sampled_k_points_from_the_vacuum_eV": {"r²SCAN+rVV10": [-3.61, -3.32], "HSE06+D3(BJ)": [-3.54, -3.06]}, "atoms_around_the_adatom_A": "Ga 0.00 0.00 0.00; Se 1.67 0.36 -2.15; Se -1.67 0.36 -2.15; Se 0.00 -2.53 -2.12; Se 0.00 3.20 -2.11; W 0.00 -0.63 -3.80"}, "saddle of the hop": {"energy_over_the_lowest_site_eV": 0.134, "place": "0.3 Å from a hexagon's centre", "nearest_neighbours_A": "1 Se at 2.78, 2 Se at 3.02", "height_over_the_clean_slab's_outermost_atom_A": 2.26, "most_displaced_atom_of_the_slab": "Se, by 0.03 Å", "adatom's_Bader_charge_e": 0.44, "adatom's_Hirshfeld_moment_muB": 0.31, "cell's_moment_muB": 1.0, "highest_filled_and_lowest_empty_level_at_the_sampled_k_points_from_the_vacuum_eV": {"r²SCAN+rVV10": [-3.56, -3.35], "HSE06+D3(BJ)": [-3.52, -3.11]}, "adatom's_rough_share_of_the_motion_along_the_path": 0.51, "atoms_around_the_adatom_A": "Ga 0.00 0.00 0.00; Se -1.41 -0.81 -2.26; Se 1.87 -0.81 -2.23; Se 0.24 2.02 -2.23; W 0.25 -1.77 -3.92; W -1.41 1.11 -3.92; Se 0.24 -3.68 -2.26; Se -3.07 2.05 -2.26"}}, "clean_surface": {"band_edges_on_a_Γ_centred_3x3_mesh_from_the_vacuum_eV": {"r²SCAN+rVV10": [-5.35, -3.64], "HSE06+D3(BJ)": [-5.48, -3.44]}, "the_same_at_the_k_points_of_the_adatom's_runs,_which_can_miss_the_edges": {"r²SCAN+rVV10": [-5.51, -3.41], "HSE06+D3(BJ)": [-5.66, -3.18]}}, "free_atom": {"moment_muB": {"r²SCAN+rVV10": 1.0, "rev-vdW-DF2": 1.0, "PBEsol": 1.0, "HSE06+D3(BJ)": 1.0}}, "notes_on_the_results": {"doubts": ["For the saddle of the hop, the program warned in HSE06+D3(BJ) that D3's coefficients switch near this geometry, which affects the adsorption energy."]}, "run_times": ["r²SCAN+rVV10 scan of a sheet's lattice constant in our DFT code (3 atoms): 15 s on 8 vCPUs (AMD EPYC).", "r²SCAN+rVV10 relaxation of a clean slab in our DFT code (48 atoms): 190 s on 16 vCPUs (AMD EPYC).", "search for sites and paths on the learned potential PET-MAD-S v1.6.0 (49 atoms): 52 s on 8 vCPUs (AMD EPYC).", "r²SCAN+rVV10 single points that steer the search in our DFT code, 5 runs (49 atoms): 12 to 36 s each on one H100.", "search for sites and paths on the learned potential PET-MAD-S v1.6.0, corrected to the DFT points so far, 3 runs (49 atoms): 80 to 253 s each on 8 vCPUs (AMD EPYC).", "r²SCAN+rVV10 points that settle a minimum, and its search for lower states, in our DFT code (49 atoms): 36 s on one H100.", "r²SCAN+rVV10 points that settle a saddle, and its search for lower states, in our DFT code, 2 runs (49 atoms): 83 to 153 s each on one H100.", "r²SCAN+rVV10 single point of a clean slab, with the search for lower states, in our DFT code (48 atoms): 168 s on 16 vCPUs (AMD EPYC).", "r²SCAN+rVV10 states of a free atom in our DFT code (1 atoms): 423 s on 8 vCPUs (Intel Xeon).", "r²SCAN+rVV10 single point of a clean slab, for its band edges, in our DFT code (48 atoms): 8 s on one H200.", "r²SCAN+rVV10 single points for the adatom's vibrations in our DFT code, 2 runs (49 atoms): 22 to 25 s each on one H100.", "rev-vdW-DF2 scan of a sheet's lattice constant in our DFT code (3 atoms): 22 s on 8 vCPUs (AMD EPYC).", "rev-vdW-DF2 relaxation of a clean slab in our DFT code, 2 runs (48 atoms): 28 to 226 s each on 16 vCPUs (Intel Xeon).", "rev-vdW-DF2 single point of a clean slab, with the search for lower states, in our DFT code (48 atoms): 161 s on 16 vCPUs (Intel Xeon).", "rev-vdW-DF2 states of a free atom in our DFT code (1 atoms): 117 s on 8 vCPUs (AMD EPYC).", "rev-vdW-DF2 points that settle a minimum, and its search for lower states, in our DFT code (49 atoms): 34 s on one H100.", "rev-vdW-DF2 points that settle a saddle, and its search for lower states, in our DFT code, 2 runs (49 atoms): 44 to 78 s each on one H100.", "PBEsol scan of a sheet's lattice constant in our DFT code (3 atoms): 18 s on 8 vCPUs (AMD EPYC).", "PBEsol relaxation of a clean slab in our DFT code, 2 runs (48 atoms): 20 to 72 s each on 16 vCPUs (AMD EPYC, Intel Xeon).", "PBEsol single point of a clean slab, with the search for lower states, in our DFT code (48 atoms): 121 s on 16 vCPUs (Intel Xeon).", "PBEsol states of a free atom in our DFT code (1 atoms): 41 s on 8 vCPUs (AMD EPYC).", "PBEsol points that settle a minimum, and its search for lower states, in our DFT code (49 atoms): 50 s on one H100.", "PBEsol points that settle a saddle, and its search for lower states, in our DFT code, 2 runs (49 atoms): 34 to 42 s each on one H100.", "HSE06+D3(BJ) single point of a clean slab, with the search for lower states, in our DFT code (48 atoms): 1,375 s on 32 vCPUs (AMD EPYC 9755).", "HSE06+D3(BJ) states of a free atom in our DFT code (1 atoms): 130 s on 8 vCPUs (Intel Xeon).", "HSE06+D3(BJ) single point of a clean slab, for its band edges, in our DFT code (48 atoms): 103 s on 32 vCPUs (AMD EPYC 9755).", "HSE06+D3(BJ) single points, with the search for lower states, in our DFT code (49 atoms): 95 s on one H100."]}